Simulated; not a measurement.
{"formula": "UTe2I2", "space_group": "C2/m", "property": "magnetic ordering temperature, exchange couplings and magnons", "method": {"name": "r²SCAN+rVV10 fit to collinear orders' energies, with a classical Monte Carlo", "program": "The DFT code and UppASD 6.0.2", "known_error": "Our tests had too few crystals with such spins to give its error."}, "notes": ["The couplings are from the energies of collinear orders, with the relaxed crystal held. 14 runs were made, in cells of up to 20 atoms. The k-meshes have 24 to 48 points.", "The Curie–Weiss temperature is much rougher than an ordering temperature, and can have the wrong sign where couplings compete.", "With the same couplings, quantum spins S would have mean-field and Curie–Weiss temperatures (S + 1)/S times as large as these classical ones.", "The remaining notes are on the crystal's structure and ground state.", "A partly filled 5f shell has several states in r²SCAN, and a calculation can end in one that is up to 0.1 eV per atom above the lowest, with another gap and another ranking of the magnetic orders.", "The ground state's moments on uranium are the spins alone, without the orbital moments that spin–orbit coupling brings. The real moments on uranium, and their order, may be quite different, or they may vanish.", "r²SCAN puts the filled 5f levels of uranium too high and the empty ones too low, so the real gap may be much wider than r²SCAN's, as it was by 1.5 to 2 eV in our tests of three dioxides.", "r²SCAN+rVV10 can choose the wrong magnetic order, or give one to a crystal that really has none."], "caution": "Some of these results are doubtful; see the notes after them.", "structure": {"cell": {"a": 7.605, "b": 14.192, "c": 7.727, "beta": 111.9}, "sites": [["U", "4g", 0, 0.1434, 0], ["Te", "4i", 0.1303, 0, 0.3387], ["Te", "4i", 0.3415, 0, 0.1236], ["I", "8j", 0.2282, 0.2071, 0.748]], "relaxed_in": "r²SCAN+rVV10", "starting_structure": "a calculated one, made by putting other elements into a structure from the Materials Project or the Crystallography Open Database and relaxing it with the learned potential PET-OMat"}, "values": {"neel_temperature_K": null}, "ground_state": {"method": "r²SCAN+rVV10", "program": "dft", "energy_above_hull_meV_per_atom": 7, "magnetic_order": "antiferromagnetic"}, "notes_on_the_results": {"notes": ["Those differ slightly, which adds to the error of any difference between the runs, and can by itself fail a check.", "The fit is too poor for any of the figures below to be given as a value. Such a misfit comes from couplings of more than two spins, from orbitals that are filled differently in different orders, or from longer couplings than could be fitted.", "They are fitted to E = −Σ J e·e over pairs of unit vectors, so a positive J favours parallel spins. There are 6 couplings, out to 8.1 Å, which take in those of longer bonds. Of the couplings, 4 are too small to tell from none, and taken as none. The fit misses the energies by 0.79 meV per spin, where those energies span 6.5 meV per spin. The spins are U 2.0 μB, by the orders' net moments. Spin–orbit coupling is left out, and the functional describes the f moments of U badly, so what follows may be far from the truth.", "The chief couplings in meV, each with the first atom's number of such neighbours and how their spins lie: U–U −4.53 (1 at 4.07 Å, opposed), −0.71 (2 at 7.73 Å, parallel).", "All of one atom's couplings add up to: U +3.11 meV. In such a sum each counts as positive where it favours this order. In the model, parallel spins lie 4.5 meV per spin above this order, with the structure held.", "Cooled in UppASD, the model ends in a spiral or canted state, 1.4 meV per spin below this order. That gain is 47.8% of the cooled state's energy. In that state the U–U pairs at 7.73 Å that are parallel in this order have a mean cosine of −1.00. The gain is under twice what the fit misses its own energies by, so it doesn't show which state is really lower.", "In a classical Monte Carlo (UppASD) it is disordered even at a twenty-fifth of the 23 K of mean field, so no ordering temperature or magnons are given. Its couplings of over a twentieth of the strongest join the spins only into chains. The Curie–Weiss temperature is −23 K for these classical spins.", "The remaining notes are on the crystal's structure and ground state.", "The ground state's band edges weren't searched for again with spin–orbit coupling, so its gap with that may be too wide."]}, "run_times": {"this_property": ["r²SCAN+rVV10 single point, 12 runs (spin-polarised): from 11 s (20 atoms, 24 k-points) to 50 s (20 atoms, 32 k-points) on 16 vCPUs, summing to 5.1 min.", "r²SCAN+rVV10 single point, 2 runs (20 atoms, 24 k-points, spin-polarised): 78 s to 1.8 min each on 16 vCPUs (Intel Xeon).", "UppASD, classical Heisenberg Monte Carlo temperature scan with the model's ground state (4 spins and 6 couplings per cell, supercells of some thousands of spins): 24 s on 16 vCPUs (Intel Xeon).", "Together these used 2.3 vCPU-hours."]}}